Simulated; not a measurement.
{"formula": "Ca4GdO(BO3)3", "space_group": "Cm", "property": "the elastic constants, and the bulk, shear and Young's moduli, in a hybrid", "method": {"name": "small strains in a hybrid, starting from the crystal as relaxed in HSEsol", "program": "dft", "run_in": "HSEsol", "as_run": ["The DFT code strained the relaxed crystal in HSEsol. Its stresses aren't corrected for its coarse k-mesh, since r²SCAN may not hold this insulator's state."], "in_general": "The crystal is strained slightly along each independent direction, in the hybrid that relaxed it and its own magnetic order. Each cell's atoms are relaxed on a coarse k-mesh, and r²SCAN's change of stress on a fine one corrects for that, except in a magnetic or correlated insulator, or where a strain nearly closes r²SCAN's gap. The moduli are Hill's means at 0 K. The DFT code relaxes the crystal and each strained cell's atoms, and gives the stresses. Our own scripts combine them and fit the constants."}, "caution": "Some of these results are doubtful; see the notes after them.", "values": {"bulk_modulus_in_GPa": 111, "shear_modulus_in_GPa": 45, "Young's_modulus_in_GPa": 120}, "structure": {"cell": {"a": 8.022, "b": 15.877, "c": 3.525, "beta": 101.3}, "sites": [["Ca", "4b", 0, 0.1126, 0], ["Ca", "4b", 0.1231, 0.3176, 0.3308], ["Gd", "2a", 0.3593, 0, 0.6738], ["B", "2a", 0.734, 0, 0.3733], ["B", "4b", 0.3091, 0.1945, 0.7552], ["O", "2a", 0.1856, 0, 0.0933], ["O", "2a", 0.5594, 0, 0.2773], ["O", "4b", 0.1517, 0.1718, 0.5566], ["O", "4b", 0.3201, 0.4252, 0.4212], ["O", "4b", 0.3271, 0.2694, 0.9498], ["O", "4b", 0.4473, 0.1428, 0.7545]], "relaxed_in": "HSEsol", "starting_structure": "a measured one from the Crystallography Open Database"}, "notes_on_the_results": {"notes": ["The DFT code strained the relaxed crystal in HSEsol. Its stresses aren't corrected for its coarse k-mesh, since r²SCAN may not hold this insulator's state.", "Elastic constants in GPa (atoms relaxed under strains of about 1%, x along a and y in the plane of a and b): C₁₁ = 180, C₁₂ = 70.6, C₁₃ = 87.2, C₂₂ = 183, C₂₃ = 71.8, C₃₃ = 174, C₄₄ = 30.2, C₅₅ = 46.8, C₆₆ = 54.1, C₁₅ = 1.9, C₂₅ = −0.5, C₃₅ = 4.9, C₄₆ = 4.5.", "A polycrystal, by Hill's mean: bulk modulus 111 GPa, shear modulus 45.4 GPa, Young's modulus 120 GPa, Poisson's ratio 0.32."]}, "run_times": {"this_calculation": ["HSEsol relaxation in a fixed cell for the elastic constants, 9 runs (36 atoms, 9 k-points, spin-polarised): from 8.8 min (4 steps) to 52 min (10 steps) on 16 vCPUs, summing to 4.1 h."]}}